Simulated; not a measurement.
{"formula": "ZrAgAu", "space_group": "P2_1/m", "property": "relaxed structure and formation energy", "method": {"name": "r²SCAN", "program": "our DFT code", "known_error": "On alloys and other crystals with few anions or none in our tests, it missed measured formation enthalpies by 0.05 eV per atom and volumes by 1.5% on average. Its competing phases and elements may have used any of our builds. Put on one zero, their energies agreed within 0.13 meV per atom in nine of ten, but about one magnetic run in fifty ended in another state."}, "notes": ["The values with spin–orbit coupling rest on a further run, with no atom moved and the spins started along c. All the others leave it out. In our tests on six compounds, our DFT code and VASP differed by 0.01 eV per atom on average in the coupling's effect on the formation energy.", "The hull is built from a list of measured and predicted phases of these elements, in the same method. Most of those were relaxed by a learned potential and then loosely by DFT, which in a few left the potential's cell as it was.", "In our tests the cohesive energies of 22 transition metals missed by 0.4 eV per atom on average, and a compound carries its elements' errors in proportion.", "The states at the Fermi level are averaged over about 0.1 eV.", "The formation energy is relative to ω-Zr (lower in r²SCAN than its usual form), fcc Ag and fcc Au.", "Our list of phases has no other structure of this formula, so none was compared.", "r²SCAN can give a metal moments that are too large, or that the real one lacks, and can choose the wrong order."], "caution": "Some of these results are doubtful; see the notes after them.", "values": {"formation_energy_eV_per_atom": -0.374, "energy_above_hull_meV_per_atom": 26, "cohesive_energy_eV_per_atom": 4.37, "band_gap_eV": 0.0, "states_at_fermi_level_per_eV_per_atom": 0.29, "unenhanced_sommerfeld_coefficient_mJ_per_K2_per_mol_of_atoms": 0.68, "density_g_per_cm3": 11.69, "volume_Å3_per_atom": 18.75, "magnetic_order": "antiferromagnetic", "kind_of_order_is_decided_in_this_method": false, "net_moment_μB_per_formula_unit": 0.0, "formation_energy_with_spin_orbit_eV_per_atom": -0.395, "band_gap_with_spin_orbit_eV": 0.0, "states_at_fermi_level_with_spin_orbit_per_eV_per_atom": 0.29, "dimensions_of_bonding": 3, "is_polar": false, "nearest_neighbours_Å": {"Ag–Ag": 2.85, "Zr–Au": 2.87}, "neighbours": {"Zr": "5 Au at 2.87 to 3.04 Å, 5 Ag at 2.92 to 3.02 Å and 2 Zr at 3.32 Å [anticuboctahedron]", "Ag": "2 Ag at 2.85 Å, 5 Au at 2.91 to 3.24 Å and 5 Zr at 2.92 to 3.02 Å [anticuboctahedron]", "Au": "5 Zr at 2.87 to 3.04 Å, 5 Ag at 2.91 to 3.24 Å and 2 Au at 2.99 Å [anticuboctahedron]"}, "lowest_mixture_of_other_formulas": [{"formula": "ZrAu", "space_group": "P4/nmm", "share_of_atoms": 0.667, "formation_energy_eV_per_atom": -0.599, "structure_is_by_analogy": true}, {"formula": "Ag", "share_of_atoms": 0.333}], "energy_above_that_mixture_meV_per_atom": 26}, "structure": {"cell": {"a": 5.077, "b": 4.99, "c": 5.082, "beta": 119.09}, "sites": [["Zr", "2e", 0.02, 0.25, 0.2246], ["Ag", "2e", 0.3551, 0.25, 0.8819], ["Au", "2e", 0.6786, 0.25, 0.5409]], "relaxed_in": "r²SCAN", "before_relaxation": {"source": "a calculated one from the Alexandria database", "space_group": "P2_1/m", "cell": {"a": 5.114, "b": 5.037, "c": 5.116, "beta": 119.12}, "sites": [["Zr", "2e", 0.0188, 0.25, 0.2294], ["Ag", "2e", 0.3531, 0.25, 0.8875], ["Au", "2e", 0.6783, 0.25, 0.5466]]}}, "notes_on_the_results": {"notes": ["DFT reaches this structure both by itself and after a learned potential has taken the relaxation's first steps. No distortion of lower symmetry was looked for, except any that an order of spins or orbitals brings, so the crystal may be unstable against one.", "The magnetic order is undecided, since the lowest states are too close to rank with confidence.", "Its electrons could fill whole bands, but these overlap the next by at least 0.83 eV."]}, "run_times": {"relaxation_and_ground_state": ["The learned potential PET-MAD, first guess at the structure, which DFT may not use (6 atoms): 11 s on 4 vCPUs (Intel Xeon).", "Our DFT code, r²SCAN single point, 7 runs (6 atoms): from 6 s (288 k-points, light settings) to 26 s (288 k-points, spin-polarised, light settings) on 4 vCPUs (AMD EPYC), summing to 90 s.", "Our DFT code, r²SCAN single point, 12 runs (spin-polarised): from 10 s to 46 s (both of those: 12 atoms, 144 k-points, light settings) on 16 vCPUs, summing to 3.6 min.", "Our DFT code, r²SCAN relaxation, 3 runs (spin-polarised): from 7 s (6 atoms, 126 k-points, 4 steps) to 40 s (12 atoms, 400 k-points, 4 steps) on 16 vCPUs, summing to 68 s.", "Our DFT code, r²SCAN single point with band energies (12 atoms, 400 k-points, bands at 285 k-points, spin-polarised): 42 s on 16 vCPUs (AMD EPYC).", "Our DFT code, r²SCAN single point with density of states (12 atoms, 96 k-points, 768-point k-mesh for the density of states, spin-polarised): 26 s on 16 vCPUs (AMD EPYC).", "Our DFT code, r²SCAN+SOC single point with density of states (12 atoms, 96 k-points, 768-point k-mesh for the density of states): 93 s on 16 vCPUs (AMD EPYC).", "Together these used 2.1 vCPU-hours."]}}